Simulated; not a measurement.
{"formula": "LaMgBi2", "space_group": "P4/nmm", "property": "Bader charges", "method": {"name": "r²SCAN+rVV10, with Bader's analysis of the density", "program": "our DFT code", "known_error": "In our tests on over 100 crystals, our DFT code's and VASP's mean charges of an element differed by 0.01 e in the median, and by about 0.3 e at most, in perchlorates, where our DFT code's match a calculation with all the electrons."}, "notes": ["Sites are numbered by element in the order of the structure's list, and are given only where an element's atoms differ by 0.05 e or more.", "A Bader charge is not an oxidation state: in a salt it's usually smaller, and in an alloy it also counts how the atoms share the space.", "Our own script averages the atoms' charges, and gives any maximum of the density on a bond between two like atoms of a non-metal or metalloid to those atoms.", "Electrons between the atoms, as in an electride, count as an atom's unless the density has a maximum there.", "The values leave out spin–orbit coupling.", "The remaining notes are on the crystal's structure and ground state.", "r²SCAN+rVV10 can give a metal moments that are too large, or that the real one lacks, and can choose the wrong order."], "structure": {"origin_choice": 2, "cell": {"a": 4.591, "c": 11.305}, "sites": [["La", "2c", 0.25, 0.25, 0.2794], ["Mg", "2a", 0.75, 0.25, 0], ["Bi", "2b", 0.75, 0.25, 0.5], ["Bi", "2c", 0.25, 0.25, 0.8258]], "relaxed_in": "r²SCAN+rVV10", "starting_structure": "a calculated one from the Alexandria database"}, "values": {"mean_charges_e": {"La": 1.38, "Mg": 1.46, "Bi": -1.42}, "charges_of_unlike_sites_e": {"Bi1": -0.64, "Bi2": -2.19}, "mean_basin_volumes_Å3": {"La": 25.5, "Mg": 8.4, "Bi": 42.6}}, "ground_state": {"method": "r²SCAN+rVV10", "program": "our DFT code", "energy_above_hull_meV_per_atom": 48, "magnetic_order": "ferromagnetic", "kind_of_order_is_decided_in_this_method": false}, "run_times": {"this_property": ["Our DFT code, r²SCAN+rVV10 single point with Bader charges (8 atoms, 384 k-points, spin-polarised): 29 s on 16 vCPUs (AMD EPYC)."]}}